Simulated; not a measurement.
{"series": "The ions of Hf(NH2)ₙ(NMe2), in the gas", "what_changes": "the number of NH2 ligands, n", "about": "These values are gathered from the members' own records, and the series may have further members that aren't given here. A pair of members is compared in the methods that have both. The methods disagree on it if two put it in opposite orders, each by more than any stated margin, and it's otherwise too close to tell if one is within that margin. Signs are counted likewise. A percentage is null where the mean size is within the margin. Agreement between methods doesn't show that they're right.", "quantities": [{"quantity": "the vertical ionisation energy, in eV", "methods_and_checks": ["Single points in PySCF, in a triple-zeta basis with diffuse functions (quadruple zeta for CCSD(T)), on ωB97X-D3(BJ) structures, with a shared spin–orbit shift and, unless the value is vertical, zero-point energy. A member may never have been made. The check that follows covers only the members that are marked as within it. On 24 measured vertical ionisation energies of transition metals' compounds (d⁰ and d¹⁰ halides and oxides, metallocenes and two carbonyls), ωB97M-V is off by a mean of 0.22 eV (2.3%), which passes the limit of 5% that was set beforehand, as do its trends."], "members": [{"member": "Hf(NMe2)", "note": "In the reference determinant of CCSD(T), Hf(NMe2)⁺ at the neutral's structure is a mixture of spins (⟨S²⟩ is 0.48, against 0.00 for a pure singlet), which makes CCSD(T) and B2GP-PLYP-D3(BJ) less sure.", "ωB97M-V": 6.02, "PBE0-D3(BJ)": 6.0, "r²SCAN-D4": 5.97, "B2GP-PLYP-D3(BJ)": 5.98, "CCSD(T)": 6.02}, {"member": "Hf(NH2)(NMe2)", "ωB97M-V": 6.33, "PBE0-D3(BJ)": 6.08, "r²SCAN-D4": 5.93, "B2GP-PLYP-D3(BJ)": 6.17, "CCSD(T)": 6.38}, {"member": "Hf(NH2)2(NMe2)", "ωB97M-V": 5.72, "PBE0-D3(BJ)": 5.76, "r²SCAN-D4": 5.82, "B2GP-PLYP-D3(BJ)": 5.68, "CCSD(T)": 5.73}, {"member": "Hf(NH2)3(NMe2)", "ωB97M-V": 8.01, "PBE0-D3(BJ)": 7.79, "r²SCAN-D4": 7.58, "B2GP-PLYP-D3(BJ)": 8.03, "CCSD(T)": 8.13}], "agreement": {"margin": 0.05, "all methods": {"on_each_member's_sign": {"agree": 4, "disagree": 0}, "on_each_pair's_order": {"agree": 5, "disagree": 0, "too_close_to_tell": 1}}, "PBE0-D3(BJ) against ωB97M-V": {"on_each_member's_sign": {"agree": 4, "disagree": 0}, "on_each_pair's_order": {"agree": 6, "disagree": 0}, "mean_difference": -0.112, "mean_absolute_difference_as_percent_of_the_mean_size": 2.0, "mean_absolute_difference_in_changes_between_members_as_percent_of_their_mean_size": 14.9}, "r²SCAN-D4 against ωB97M-V": {"on_each_member's_sign": {"agree": 4, "disagree": 0}, "on_each_pair's_order": {"agree": 5, "disagree": 0, "too_close_to_tell": 1}, "mean_difference": -0.195, "mean_absolute_difference_as_percent_of_the_mean_size": 3.8, "mean_absolute_difference_in_changes_between_members_as_percent_of_their_mean_size": 27.0}, "B2GP-PLYP-D3(BJ) against ωB97M-V": {"on_each_member's_sign": {"agree": 4, "disagree": 0}, "on_each_pair's_order": {"agree": 6, "disagree": 0}, "mean_difference": -0.055, "mean_absolute_difference_as_percent_of_the_mean_size": 1.0, "mean_absolute_difference_in_changes_between_members_as_percent_of_their_mean_size": 7.5}, "CCSD(T) against ωB97M-V": {"on_each_member's_sign": {"agree": 4, "disagree": 0}, "on_each_pair's_order": {"agree": 6, "disagree": 0}, "mean_difference": 0.045, "mean_absolute_difference_as_percent_of_the_mean_size": 0.7, "mean_absolute_difference_in_changes_between_members_as_percent_of_their_mean_size": 5.6}}}, {"quantity": "the adiabatic ionisation energy, in eV", "methods_and_checks": ["Single points in PySCF, in a triple-zeta basis with diffuse functions (quadruple zeta for CCSD(T)), on ωB97X-D3(BJ) structures, with a shared spin–orbit shift and, unless the value is vertical, zero-point energy. A member may never have been made. Each ion has the lowest form that any start reached. Other isomers weren't searched for, and may lie lower. The check that follows covers only the members that are marked as within it. On 23 measured adiabatic ionisation energies of transition metals' compounds (small oxides, carbonyls, Cp compounds and three monofluorides), ωB97M-V is off by a mean of 0.22 eV (2.9%), which passes the limit of 5% that was set beforehand, as do its trends."], "members": [{"member": "Hf(NMe2)", "note": "In the reference determinant of CCSD(T), Hf(NMe2)⁺ is a mixture of spins (⟨S²⟩ is 0.42, against 0.00 for a pure singlet), which makes CCSD(T) less sure.", "ωB97M-V": 5.9, "PBE0-D3(BJ)": 5.9, "r²SCAN-D4": 5.88, "B2GP-PLYP-D3(BJ)": 5.8, "CCSD(T)": 5.93}, {"member": "Hf(NH2)(NMe2)", "ωB97M-V": 6.12, "PBE0-D3(BJ)": 5.86, "r²SCAN-D4": 5.66, "B2GP-PLYP-D3(BJ)": 5.98, "CCSD(T)": 6.21}, {"member": "Hf(NH2)2(NMe2)", "ωB97M-V": 5.57, "PBE0-D3(BJ)": 5.59, "r²SCAN-D4": 5.64, "B2GP-PLYP-D3(BJ)": 5.55, "CCSD(T)": 5.64}, {"member": "Hf(NH2)3(NMe2)", "ωB97M-V": 7.21, "PBE0-D3(BJ)": 7.02, "r²SCAN-D4": 6.93, "B2GP-PLYP-D3(BJ)": 7.21, "CCSD(T)": 7.31}], "agreement": {"margin": 0.05, "all methods": {"on_each_member's_sign": {"agree": 4, "disagree": 0}, "on_each_pair's_order": {"agree": 4, "disagree": 1, "too_close_to_tell": 1}}, "PBE0-D3(BJ) against ωB97M-V": {"on_each_member's_sign": {"agree": 4, "disagree": 0}, "on_each_pair's_order": {"agree": 5, "disagree": 0, "too_close_to_tell": 1}, "mean_difference": -0.108, "mean_absolute_difference_as_percent_of_the_mean_size": 1.9, "mean_absolute_difference_in_changes_between_members_as_percent_of_their_mean_size": 20.0}, "r²SCAN-D4 against ωB97M-V": {"on_each_member's_sign": {"agree": 4, "disagree": 0}, "on_each_pair's_order": {"agree": 4, "disagree": 1, "too_close_to_tell": 1}, "mean_difference": -0.173, "mean_absolute_difference_as_percent_of_the_mean_size": 3.3, "mean_absolute_difference_in_changes_between_members_as_percent_of_their_mean_size": 36.0}, "B2GP-PLYP-D3(BJ) against ωB97M-V": {"on_each_member's_sign": {"agree": 4, "disagree": 0}, "on_each_pair's_order": {"agree": 6, "disagree": 0}, "mean_difference": -0.065, "mean_absolute_difference_as_percent_of_the_mean_size": 1.0, "mean_absolute_difference_in_changes_between_members_as_percent_of_their_mean_size": 9.7}, "CCSD(T) against ωB97M-V": {"on_each_member's_sign": {"agree": 4, "disagree": 0}, "on_each_pair's_order": {"agree": 6, "disagree": 0}, "mean_difference": 0.0725, "mean_absolute_difference_as_percent_of_the_mean_size": 1.2, "mean_absolute_difference_in_changes_between_members_as_percent_of_their_mean_size": 4.5}}}, {"quantity": "the adiabatic electron affinity, in eV", "methods_and_checks": ["Single points in PySCF, in a triple-zeta basis with diffuse functions (quadruple zeta for CCSD(T)), on ωB97X-D3(BJ) structures, with a shared spin–orbit shift and, unless the value is vertical, zero-point energy. A member may never have been made. Each ion has the lowest form that any start reached. Other isomers weren't searched for, and may lie lower. The check that follows covers only the members that are marked as within it. On 36 measured adiabatic electron affinities of transition metals' compounds (mostly oxides and carbonyls, with only two halides), ωB97M-V is off by a mean of 0.20 eV (9.8%), which passes the limit of 12% that was set beforehand, as do its trends."], "members": [{"member": "Hf(NMe2)", "note": "The lowest form found of Hf(NMe2)⁻ doesn't hold its electron in ωB97M-V."}, {"member": "Hf(NH2)(NMe2)", "note": "Hf(NH2)(NMe2)⁻ holds its electron so weakly that more diffuse functions might bind it markedly more.", "ωB97M-V": 0.01, "PBE0-D3(BJ)": 0.17, "r²SCAN-D4": 0.38, "B2GP-PLYP-D3(BJ)": 0.02, "CCSD(T)": 0.05}, {"member": "Hf(NH2)2(NMe2)", "ωB97M-V": 0.21, "PBE0-D3(BJ)": 0.15, "r²SCAN-D4": 0.1, "B2GP-PLYP-D3(BJ)": 0.3, "CCSD(T)": 0.41}, {"member": "Hf(NH2)3(NMe2)", "note": "No form of Hf(NH2)3(NMe2)⁻ was found that holds its electron and lies less than 1 eV above Hf(NH2)3(NMe2), in ωB97X-D3(BJ) and without zero-point energy."}], "agreement": {"margin": 0.05, "all methods": {"on_each_member's_sign": {"agree": 1, "disagree": 0, "too_close_to_tell": 1}, "on_each_pair's_order": {"agree": 0, "disagree": 1}}, "PBE0-D3(BJ) against ωB97M-V": {"on_each_member's_sign": {"agree": 1, "disagree": 0, "too_close_to_tell": 1}, "on_each_pair's_order": {"agree": 0, "disagree": 0, "too_close_to_tell": 1}, "mean_difference": 0.05, "mean_absolute_difference_as_percent_of_the_mean_size": 100.0, "mean_absolute_difference_in_changes_between_members_as_percent_of_their_mean_size": 110.0}, "r²SCAN-D4 against ωB97M-V": {"on_each_member's_sign": {"agree": 1, "disagree": 0, "too_close_to_tell": 1}, "on_each_pair's_order": {"agree": 0, "disagree": 1}, "mean_difference": 0.13, "mean_absolute_difference_as_percent_of_the_mean_size": 218.2, "mean_absolute_difference_in_changes_between_members_as_percent_of_their_mean_size": 240.0}, "B2GP-PLYP-D3(BJ) against ωB97M-V": {"on_each_member's_sign": {"agree": 1, "disagree": 0, "too_close_to_tell": 1}, "on_each_pair's_order": {"agree": 1, "disagree": 0}, "mean_difference": 0.05, "mean_absolute_difference_as_percent_of_the_mean_size": 45.5, "mean_absolute_difference_in_changes_between_members_as_percent_of_their_mean_size": 40.0}, "CCSD(T) against ωB97M-V": {"on_each_member's_sign": {"agree": 1, "disagree": 0, "too_close_to_tell": 1}, "on_each_pair's_order": {"agree": 1, "disagree": 0}, "mean_difference": 0.12, "mean_absolute_difference_as_percent_of_the_mean_size": 109.1, "mean_absolute_difference_in_changes_between_members_as_percent_of_their_mean_size": 80.0}}}, {"quantity": "the peak of the total cross section for ionisation by electrons, in Å²", "methods_and_checks": ["The binary-encounter-Bethe (BEB) model, on PySCF's Hartree–Fock orbitals with its threshold moved to DFT's ionisation energy, or on G₀W₀'s levels from ωB97X-D3(BJ). Both have core potentials beyond Ne. On 1 measured peak cross section of a transition metal's compound, BEB on Hartree–Fock's levels is off by 0.30 Å² (2.0%), but that is too few to judge."], "members": [{"member": "Hf(NMe2)", "BEB on Hartree–Fock's levels": 14.5, "BEB on G₀W₀'s levels": 15.9}, {"member": "Hf(NH2)(NMe2)", "BEB on Hartree–Fock's levels": 15.9, "BEB on G₀W₀'s levels": 18.0}, {"member": "Hf(NH2)2(NMe2)", "BEB on Hartree–Fock's levels": 18.0, "BEB on G₀W₀'s levels": 20.5}, {"member": "Hf(NH2)3(NMe2)", "BEB on Hartree–Fock's levels": 19.9, "BEB on G₀W₀'s levels": 22.8}], "agreement": {"BEB on G₀W₀'s levels against BEB on Hartree–Fock's levels": {"on_each_member's_sign": {"agree": 4, "disagree": 0}, "on_each_pair's_order": {"agree": 6, "disagree": 0}, "mean_difference": 2.23, "mean_absolute_difference_as_percent_of_the_mean_size": 13.0, "mean_absolute_difference_in_changes_between_members_as_percent_of_their_mean_size": 26.8}}}, {"quantity": "the mean static electronic polarisability, in Å³", "methods_and_checks": ["ωB97M-V without its VV10 term, in PySCF, with all electrons in x2c-TZVPPall and diffuse functions. The polarisability is the electronic part alone, from the dipole in small static fields. The check that follows covers only the members that are marked as within it. On 16 measured polarisabilities (of hydrides, halides, three metallocenes and OsO4), ωB97M-V is off by a mean of 0.31 Å³ (3.6%), which passes the limit of 6% that was set beforehand, as do its trends."], "members": [{"member": "Hf(NMe2)", "ωB97M-V": 18.8}, {"member": "Hf(NH2)(NMe2)", "ωB97M-V": 18.5}, {"member": "Hf(NH2)2(NMe2)", "ωB97M-V": 16.4}, {"member": "Hf(NH2)3(NMe2)", "ωB97M-V": 15.8}]}]}